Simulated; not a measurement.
{"material": "Pm-3m ScPt(110) on Fd-3m LiZn(100)", "family": "joints between two conductors", "design": {"substrate": "LiZn", "film": "ScPt", "fit": 1}, "method": "One abrupt interface between two stoichiometric slabs in vacuum, at 0 K, with the film strained to the substrate. Indices are on the axes of each space group's standard setting. Each crystal was relaxed beforehand in r²SCAN+rVV10 in VASP. The learned potential PET-MAD ranked its faces and endings, and with D3 chose the arrangement, and but for magnetic metals and some other magnets set the film's thinning and inner displacements and each slab's far face, which DFT holds as they are. r²SCAN+rVV10 in our DFT code (PAW, 480 eV, dipole correction) relaxed up to 6 Å on each side of the interface, and the same atoms of each slab alone, for up to three pairs of endings. The values are those of the pair with the highest work of separation less the cost of its two cuts, which is the potential's less what the bare slabs gain in DFT.", "check_against_measurements": {"summary": "The works were compared with published values for 30 pairs. The 6 pairs of solid elements, whose values rest on estimated surface energies, were 0.27 J/m² off (root mean square), but the 24 of a metal on a carbide, nitride or boride, mostly measured as liquid drops and then raised by 28% (the median by which the solid metals' calculated surface energies exceed their liquids' measured surface tensions), were 1.3 J/m² too high on average, and their differences hardly beat predicting none (1.15 against 1.26 J/m²). The work functions of 41 faces, nearly all of elements, were 0.31 eV off, and 0.11 eV too low on average. Works between other compounds, and the distance, are unchecked. About a fifth of the library was added after this comparison: most of its magnets, ordered alloys and semimetals, every crystal of over 24 atoms, and those with Pr, Nd or a noble gas.", "properties": {"work of separation": {"bar": "missed, with an error in a change of 1.18 J/m², against a bar of 0.45 and 1.44 for predicting no change", "least_change_taken_as_resolved": "1.45 J/m²"}, "contact potential": {"bar": "missed, with an error in a change of 0.41 eV, against a bar of 0.30 and 0.82 for predicting no change", "least_change_taken_as_resolved": "0.45 eV"}}}, "warnings": ["Nothing tests how far the two crystals would react in time, or whether this interface could be grown. Other faces, endings or oxygen contents can give very different values."], "substrate": {"formula": "LiZn", "space_group": "Fd-3m", "lattice_lengths_A": [6.076, 6.076, 6.076], "face": "(100)", "cells_in_the_ending": 1, "outer_planes_before_relaxing": "LiZn, LiZn at 1.5 Å", "on_the_relaxed_bare_face": "each element's outermost atom lies at a depth of 0.0 Å for Li and 0.5 Å for Zn", "bare_work_function_eV": 3.35}, "film": {"formula": "ScPt", "space_group": "Pm-3m", "lattice_lengths_A": [3.282, 3.282, 3.282], "face": "(110)", "cells_in_the_ending": 1, "outer_planes_before_relaxing": "ScPt, ScPt at 2.3 Å", "on_the_relaxed_bare_face": "each element's outermost atom lies at a depth of 0.0 Å for Sc and 0.2 Å for Pt", "note": "The lattice lengths are the unstrained crystal's, and the bare levels the strained film's.", "bare_work_function_eV": 3.69}, "fit": "6 cells of ScPt(110) on 5 of LiZn(100), with [1-10] along [01-3], in 92.3 Å² and 140 atoms; the film is strained by +3.5% and −2.4% in the plane and +0.2% along its normal", "values": {"work_of_separation_J_per_m2": 1.83, "shortest_distance_across_A": 2.45, "contact_potential_eV": 0.34}, "standard_errors": {}, "definitions": {"work_of_separation_J_per_m2": "The energy to part the interface into two relaxed slabs, with the film still strained.", "shortest_distance_across_A": "The shortest distance between an atom of the substrate and one of the film.", "contact_potential_eV": "The film's work function less the substrate's, on the bare faces that join."}, "search": ["the learned potential PET-MAD, with D3's dispersion, relaxed 32 placings, and has a work of separation of 1.97 J/m² for this one", "LiZn ends, before relaxing and in one cell of its face, in LiZn, LiZn at 1.5 Å", "ScPt ends, before relaxing and in one cell of its face, in ScPt, ScPt at 2.3 Å"], "other_endings": [], "bonding": "shortest distance across 2.45 Å (Pt–Li, the film's atom first); contacts within 1.17 times their covalent radii and 0.7 Å of both atoms' shortest: Pt–Li 7.6 per nm² at 2.45–2.80 Å, Pt–Zn 6.5 per nm² at 2.56–2.75 Å, Sc–Zn 10.8 per nm² at 2.70–3.15 Å, Sc–Li 6.5 per nm² at 2.72–3.07 Å", "structure": {"cell_A": [[4.297, 8.593, 0.0], [-8.593, 4.297, 0.0], [0.0, 0.0, 35.84]], "symbols": "Li Zn Li Zn Li Zn Li Zn Li Zn Li Zn Li Zn Li Zn Li Zn Li Zn Li Zn Li Zn Li Zn Li Zn Li Zn Li Zn Li Zn Li Zn Li Zn Li Zn Li Zn Li Zn Li Zn Li Zn Li Zn Li Zn Li Zn Li Zn Li Zn Li Zn Li Zn Li Zn Li Zn Li Zn Li Zn Li Zn Li Zn Li Zn Li Zn Li Zn Sc Pt Sc Pt Sc Pt Sc Pt Sc Pt Sc Pt Sc Pt Sc Pt Sc Pt Sc Pt Sc Pt Sc Pt Sc Pt Sc Pt Sc Pt Sc Pt Sc Pt Sc Pt Sc Pt Sc Pt Sc Pt Sc Pt Sc Pt Sc Pt Sc Pt Sc Pt Sc Pt Sc Pt Sc Pt Sc Pt", "substrate_atoms": 80, "positions_from_the_learned_potential_A": [[-2.15, 4.3, 6.88], [-4.3, 6.45, 7.32], [-2.15, 6.45, 8.71], [-4.3, 4.3, 8.62], [-4.3, 6.45, 10.22], [-2.15, 4.3, 10.14], [-4.3, 4.3, 11.65], [-2.15, 6.45, 11.66], [-2.15, 4.31, 13.11], [-4.3, 6.45, 13.13], [-2.19, 6.46, 14.64], [-4.27, 4.32, 14.62], [-4.29, 6.42, 16.09], [-2.02, 4.24, 16.04], [-3.9, 4.38, 17.57], [-2.14, 6.46, 17.61], [-2.15, 8.6, 6.88], [-4.3, 10.74, 7.32], [-2.15, 10.74, 8.71], [-4.3, 8.59, 8.62], [-4.3, 10.74, 10.22], [-2.15, 8.59, 10.14], [-4.3, 8.59, 11.65], [-2.15, 10.74, 11.66], [-2.17, 8.6, 13.16], [-4.28, 10.72, 13.15], [-2.16, 10.74, 14.73], [-4.34, 8.56, 14.63], [-4.35, 10.64, 16.15], [-2.23, 8.59, 16.25], [-4.64, 8.46, 17.55], [-2.16, 10.74, 17.76], [-6.45, 4.3, 6.88], [-0.01, 2.15, 7.32], [-6.45, 6.45, 8.71], [-0.0, 0.0, 8.62], [-0.0, 2.15, 10.22], [-6.44, 4.3, 10.14], [-8.59, 4.3, 11.65], [-6.45, 6.45, 11.66], [-6.42, 4.29, 13.16], [0.02, 2.13, 13.14], [-6.4, 6.45, 14.65], [-4.21, 12.83, 14.64], [0.1, 2.12, 16.02], [-6.35, 4.29, 16.26], [-4.37, 12.6, 17.69], [-6.46, 6.44, 17.6], [2.15, 4.3, 6.88], [-0.01, 6.45, 7.32], [2.15, 6.45, 8.71], [-0.0, 4.3, 8.62], [-0.0, 6.45, 10.22], [2.15, 4.3, 10.14], [0.0, 4.3, 11.65], [2.15, 6.45, 11.66], [-6.44, 8.59, 13.11], [-0.02, 6.46, 13.14], [2.14, 6.41, 14.58], [0.01, 4.29, 14.55], [-0.11, 6.46, 16.02], [2.0, 4.37, 16.09], [-0.03, 4.29, 17.76], [1.86, 6.84, 17.49], [2.15, 8.6, 6.88], [-0.01, 10.74, 7.32], [-2.15, 2.15, 8.71], [-0.0, 8.59, 8.62], [-4.3, 2.15, 10.22], [2.15, 8.59, 10.14], [0.0, 8.59, 11.65], [-2.15, 2.15, 11.66], [2.15, 8.59, 13.12], [-4.32, 2.17, 13.15], [-2.15, 2.18, 14.57], [-0.08, 8.65, 14.65], [-4.26, 2.25, 16.14], [2.15, 8.6, 15.83], [0.07, 8.89, 17.7], [-1.88, 1.8, 17.48], [-3.15, 8.72, 28.96], [-0.65, 10.16, 28.77], [-2.08, 10.88, 26.66], [-1.72, 8.01, 26.7], [-3.15, 8.73, 24.36], [-0.65, 10.16, 24.36], [-2.15, 10.73, 22.05], [-1.79, 7.81, 22.01], [-3.0, 8.57, 19.71], [-0.64, 10.16, 19.86], [-5.3, 4.43, 28.96], [-2.8, 5.86, 28.77], [-4.23, 6.58, 26.66], [-3.87, 3.71, 26.7], [-5.3, 4.43, 24.36], [-2.79, 5.86, 24.36], [-4.3, 6.43, 22.06], [-4.05, 3.58, 22.03], [-5.59, 4.32, 19.7], [-2.99, 5.63, 19.85], [-0.29, 7.29, 28.96], [2.22, 8.72, 28.77], [0.79, 9.44, 26.66], [1.14, 6.58, 26.7], [-0.29, 7.29, 24.36], [2.22, 8.73, 24.36], [0.74, 9.29, 22.0], [1.06, 6.41, 22.09], [-0.27, 7.0, 19.77], [2.15, 8.61, 19.56], [-2.44, 3.0, 28.96], [0.07, 4.43, 28.77], [-1.36, 5.15, 26.66], [-1.0, 2.28, 26.7], [-2.44, 3.0, 24.36], [0.07, 4.43, 24.36], [-1.5, 5.03, 22.14], [-1.1, 2.06, 22.09], [-2.54, 2.96, 19.83], [-0.02, 4.27, 20.18], [2.57, 5.86, 28.96], [-3.51, 11.59, 28.77], [3.65, 8.01, 26.66], [-4.58, 9.44, 26.7], [2.58, 5.86, 24.36], [-3.51, 11.59, 24.36], [3.53, 7.87, 21.99], [-4.59, 9.24, 22.01], [2.53, 5.6, 19.8], [-3.67, 11.32, 19.87], [0.43, 1.56, 28.96], [-5.66, 7.29, 28.77], [1.5, 3.71, 26.66], [-6.73, 5.15, 26.7], [0.43, 1.57, 24.36], [-5.66, 7.29, 24.36], [1.51, 3.55, 22.13], [-6.88, 4.95, 22.0], [0.28, 1.58, 19.76], [-5.59, 7.24, 19.84]], "relaxed_positions_A": [[-2.15, 4.3, 6.88], [-4.3, 6.45, 7.32], [-2.15, 6.45, 8.71], [-4.3, 4.3, 8.62], [-4.3, 6.45, 10.22], [-2.15, 4.3, 10.14], [-4.3, 4.3, 11.65], [-2.15, 6.45, 11.66], [-2.15, 4.3, 13.13], [-4.3, 6.44, 13.14], [-2.2, 6.46, 14.68], [-4.27, 4.32, 14.68], [-4.3, 6.45, 16.11], [-2.01, 4.26, 16.19], [-3.94, 4.48, 17.68], [-2.15, 6.47, 17.74], [-2.15, 8.6, 6.88], [-4.3, 10.74, 7.32], [-2.15, 10.74, 8.71], [-4.3, 8.59, 8.62], [-4.3, 10.74, 10.22], [-2.15, 8.59, 10.14], [-4.3, 8.59, 11.65], [-2.15, 10.74, 11.66], [-2.15, 8.61, 13.17], [-4.28, 10.73, 13.18], [-2.15, 10.74, 14.8], [-4.33, 8.57, 14.68], [-4.35, 10.6, 16.26], [-2.23, 8.59, 16.39], [-4.65, 8.43, 17.68], [-2.15, 10.74, 17.89], [-6.45, 4.3, 6.88], [-0.01, 2.15, 7.32], [-6.45, 6.45, 8.71], [-0.0, 0.0, 8.62], [-0.0, 2.15, 10.22], [-6.44, 4.3, 10.14], [-8.59, 4.3, 11.65], [-6.45, 6.45, 11.66], [-6.44, 4.28, 13.17], [0.01, 2.12, 13.17], [-6.4, 6.42, 14.68], [-4.22, 12.82, 14.76], [0.12, 2.13, 16.11], [-6.36, 4.29, 16.4], [-4.37, 12.61, 17.76], [-6.44, 6.42, 17.74], [2.15, 4.3, 6.88], [-0.01, 6.45, 7.32], [2.15, 6.45, 8.71], [-0.0, 4.3, 8.62], [-0.0, 6.45, 10.22], [2.15, 4.3, 10.14], [0.0, 4.3, 11.65], [2.15, 6.45, 11.66], [-6.45, 8.59, 13.13], [-0.02, 6.47, 13.17], [2.14, 6.4, 14.66], [-0.0, 4.3, 14.64], [-0.12, 6.46, 16.11], [2.01, 4.33, 16.19], [-0.0, 4.3, 17.87], [1.85, 6.73, 17.59], [2.15, 8.6, 6.88], [-0.01, 10.74, 7.32], [-2.15, 2.15, 8.71], [-0.0, 8.59, 8.62], [-4.3, 2.15, 10.22], [2.15, 8.59, 10.14], [0.0, 8.59, 11.65], [-2.15, 2.15, 11.66], [2.15, 8.59, 13.17], [-4.31, 2.16, 13.18], [-2.14, 2.18, 14.66], [-0.08, 8.67, 14.76], [-4.25, 2.29, 16.28], [2.15, 8.59, 15.99], [0.07, 8.86, 17.76], [-1.84, 1.85, 17.59], [-3.24, 8.55, 29.16], [-0.73, 9.99, 28.96], [-2.17, 10.71, 26.85], [-1.81, 7.84, 26.9], [-3.24, 8.56, 24.55], [-0.73, 9.99, 24.55], [-2.16, 10.73, 22.21], [-1.75, 7.86, 22.17], [-3.03, 8.55, 19.86], [-0.65, 10.13, 20.0], [-5.39, 4.26, 29.16], [-2.88, 5.69, 28.96], [-4.31, 6.41, 26.85], [-3.96, 3.54, 26.9], [-5.39, 4.26, 24.55], [-2.88, 5.69, 24.55], [-4.3, 6.43, 22.22], [-4.03, 3.61, 22.16], [-5.57, 4.31, 19.86], [-2.98, 5.63, 20.02], [-0.38, 7.12, 29.16], [2.13, 8.55, 28.96], [0.7, 9.27, 26.85], [1.06, 6.41, 26.9], [-0.38, 7.12, 24.55], [2.13, 8.56, 24.55], [0.74, 9.29, 22.15], [1.09, 6.47, 22.28], [-0.26, 7.02, 19.92], [2.15, 8.59, 19.59], [-2.53, 2.83, 29.16], [-0.02, 4.26, 28.96], [-1.45, 4.98, 26.85], [-1.09, 2.11, 26.9], [-2.52, 2.83, 24.55], [-0.02, 4.26, 24.55], [-1.5, 5.02, 22.29], [-1.1, 2.1, 22.27], [-2.55, 2.95, 19.95], [-0.01, 4.28, 20.32], [2.49, 5.69, 29.16], [-3.6, 11.42, 28.96], [3.56, 7.84, 26.85], [-4.67, 9.27, 26.9], [2.49, 5.69, 24.55], [-3.6, 11.42, 24.55], [3.54, 7.87, 22.15], [-4.57, 9.26, 22.17], [2.53, 5.62, 19.95], [-3.66, 11.33, 19.99], [0.34, 1.39, 29.16], [-5.75, 7.12, 28.96], [1.42, 3.54, 26.85], [-6.82, 4.98, 26.9], [0.34, 1.4, 24.55], [-5.75, 7.12, 24.55], [1.48, 3.54, 22.29], [-6.85, 5.01, 22.16], [0.25, 1.56, 19.91], [-5.62, 7.24, 20.02]], "largest_force_eV_per_A": 0.038}, "run_times": ["structure search with the learned potential PET-MAD and D3 (140 atoms): 164 s on 16 vCPUs (AMD EPYC).", "r²SCAN+rVV10 relaxation of a slab in our DFT code, 3 runs (60 to 140 atoms): 55 to 405 s each on 16 vCPUs (AMD EPYC).", "r²SCAN+rVV10 single point of a slab in our DFT code, 3 runs (60 to 140 atoms): 63 to 268 s each on 16 vCPUs (AMD EPYC, Intel Xeon)."]}